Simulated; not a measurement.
{"formula": "ThSi", "space_group": "Pnma", "property": "relaxed structure and ground state", "method": {"name": "r²SCANh", "program": "dft", "in_general": "The crystal is relaxed with density functional theory in a plane-wave PAW code, using r²SCANh, a hybrid of r²SCAN with a tenth of exact exchange, with spin. DFT starts from a learned potential's guess (PET-MAD or PET-OMat) where that lies near the starting structure, and from the starting structure too where the guess goes far. A few collinear magnetic orders are tried wherever a moment survives, and the relaxation keeps the starting symmetry unless such an order lowers it. All this is at 0 K, for perfectly ordered crystals, without zero-point energy, spin–orbit coupling, a Hubbard U or long-range dispersion forces. Here r²SCAN relaxes each crystal first and searches its magnetic orders. r²SCANh then relaxes it again on a coarser k-mesh, and its energy is corrected to the usual mesh by the change that r²SCAN shows between the two. That leaves an error of about 2 meV per atom in an insulator, and up to 20 in a metal. Where both functionals give a crystal no moments and a gap of over 0.15 eV, and r²SCAN shows that the coarser mesh displaces its structure, that is corrected in the same way."}, "notes": ["Thorium has no stable isotope, so this crystal is radioactive.", "r²SCANh began from r²SCAN's result, and ran on a coarser k-mesh. Its energy is corrected to the usual mesh by the change that r²SCAN shows between the two, which in a metal leaves it uncertain by 5 to 20 meV per atom."], "values": {"volume_Å3_per_atom": 24.39, "density_g_per_cm3": 8.86, "formation_energy_eV_per_atom": -0.773, "band_gap_eV": 0.0, "magnetic_order": "none"}, "structure": {"cell": {"a": 7.934, "b": 4.149, "c": 5.927}, "sites": [["Th", "4c", 0.1787, 0.25, 0.123], ["Si", "4c", 0.0398, 0.25, 0.6285]], "relaxed_in": "r²SCANh", "starting_structure": "a measured one from the Crystallography Open Database", "before_relaxation": {"space_group": "Pnma", "cell": {"a": 7.88, "b": 4.15, "c": 5.89}, "sites": [["Th", "4c", 0.18, 0.25, 0.13], ["Si", "4c", 0.03, 0.25, 0.61]]}}, "measured": ["Measured at an unlisted temperature: a = 7.880 Å, b = 4.150 Å and c = 5.890 Å (Jacobson et al., Journal of the American Chemical Society 78, 4850, 1956; COD 4124657). The relaxed volume is 1.3% larger. In the measured cell, the relaxed fractional coordinates put every atom within 0.14 Å of its measured place. One Si atom's 2 nearest Si in the measured crystal lie at a mean of 2.49 Å, and in the relaxed one the same atoms lie at a mean of 2.65 Å. Either the calculation or the measurement may be at fault, since published coordinates are often much less sure than the cell."], "notes_on_the_results": {"notes": ["Relaxed ThSi: space group Pnma, 8 atoms in the primitive cell, 24.39 Å³ per atom, 8.86 g/cm³", "Neighbours: Th has 7 Si at 3.05 to 3.23 Å and 6 Th (4 at 3.79 and 2 at 3.80 Å). Si has 2 Si at 2.65 Å (103° apart) and 7 Th at 3.05 to 3.23 Å.", "Formation energy: −0.773 eV per atom, from fcc Th (space group Fm-3m) and Si (space group Fd-3m).", "Magnetism: no moments. No lower state with moments came from a search in r²SCAN.", "r²SCAN had relaxed the crystal to 24.39 Å³ per atom.", "Band gap (r²SCANh): none, so it is a metal."]}, "run_times": {"this_calculation": ["r²SCAN single point, 12 runs (8 atoms): from 5 s (90 k-points) to 28 s (180 k-points, spin-polarised, light settings) on 4 vCPUs, summing to 3.1 min.", "r²SCAN single point, 2 runs (16 atoms, 90 k-points, spin-polarised, light settings): 8 to 12 s each on 16 vCPUs (AMD EPYC).", "r²SCAN relaxation (8 atoms, 210 k-points, 6 steps): 8 s on 16 vCPUs (AMD EPYC).", "r²SCANh relaxation (8 atoms, 90 k-points, 5 steps): 3.8 min on 16 vCPUs (AMD EPYC).", "Together these used 81 vCPU-minutes."]}}